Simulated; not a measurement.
{"formula": "AcH2At", "space_group": "P-3m1", "property": "spin–orbit splittings at the band edges", "method": {"name": "r²SCAN with spin–orbit coupling", "program": "dft", "known_error": "In our tests on 11 semiconductors with no atom heavier than tellurium, r²SCAN's split-off energies were typically 5% under the measured ones (in Carrier and Wei, arXiv:cond-mat/0403409), while its gaps are usually too narrow, and its spin splittings have had only one test against measurement (Sakano et al., arXiv:1205.3005)."}, "notes": ["The bands, and so the gap, were made self-consistent with spin–orbit coupling, with no atom moved.", "The crystal has an inversion, which with time reversal keeps every level twofold, so no band's spins are split.", "The remaining notes are on the crystal's structure and ground state.", "Nearly all the compounds of At from which the hull is built are copies of like elements' compounds, so a missing competing phase is likelier than usual.", "Spin–orbit coupling, left out unless a result names it, is strong in At. In our r²SCAN tests it raised four astatides' formation energies by 0.2 eV per At atom, lowered KAtF₄'s by as much, and narrowed the astatides' gaps by up to 0.9 eV.", "The gap in r²SCAN+rVV10 is typically 20 to 30% too narrow, by our tests.", "With spin–orbit coupling a gap in r²SCAN+rVV10 is usually too narrow, so it needn't be nearer the real one than the gap without."], "structure": {"cell": {"a": 4.293, "c": 11.888}, "sites": [["Ac", "2d", "1/3", "2/3", 0.1499], ["H", "2c", 0, 0, 0.1328], ["H", "2d", "1/3", "2/3", 0.9372], ["At", "2d", "1/3", "2/3", 0.6474]], "relaxed_in": "r²SCAN+rVV10", "starting_structure": "a guess, made by putting other elements into another crystal's structure, with its cell estimated from like compounds, by learned potentials and a fit to DFT's volumes"}, "values": {"r²SCAN_gap_without_the_coupling_eV": 2.78, "r²SCAN_gap_with_the_coupling_eV": 2.08, "valence_top_at": "A", "conduction_bottom_at": "K", "valence_spin_splitting_meV": 0, "valence_spin_splitting_coefficient_α_eV_Å": 0, "conduction_spin_splitting_meV": 0, "conduction_spin_splitting_coefficient_α_eV_Å": 0}, "ground_state": {"method": "r²SCAN+rVV10", "program": "dft", "energy_above_hull_meV_per_atom": 0, "magnetic_order": "none"}, "notes_on_the_results": {"notes": ["Without the coupling, neither edge is a threefold level that lies clear of the other bands, so no split-off energy is given."]}, "run_times": {"this_property": ["r²SCAN single point, 2 runs (8 atoms): 5 s (54 k-points) and 16 s (243 k-points) on 4 vCPUs.", "r²SCAN single point with band energies, 3 runs (8 atoms, 54 k-points): from 7 s (bands at 38 k-points) to 20 s (bands at 59 k-points) on 4 vCPUs, summing to 34 s.", "r²SCAN+SOC single point with band energies (8 atoms, 54 k-points, with a search for the band edges over many further k-points): 65 s on 16 vCPUs (Intel Xeon).", "Together these used 21 vCPU-minutes."]}}